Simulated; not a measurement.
{"formula": "Ta9VO25", "space_group": "I-4", "property": "point defect", "of": {"defect": "N on O's site", "site": ["O", "8g", 0.0563, 0.4275, 0.4885]}, "method": {"name": "r²SCAN supercell at one k-point, searched from several starting structures in PBEsol, corrected for its size, and set against HSE06's band edges", "program": "VASP 6.6.1, with our DFT code for the band edges and the permittivity, and pydefect 0.10.1 for the correction", "known_error": "Twenty-four acceptors' levels were 0.26 eV from measured ones on average, and mostly too deep; formation energies were 0.5 eV off for Schottky and Frenkel pairs, nearly all in halides, and a like calculation of neutral oxygen vacancies was 0.8 eV off."}, "notes": ["The remaining notes are on the crystal's structure and ground state.", "In our tests on thirteen oxides of pentavalent V, the gap in r²SCAN was from 13% narrower than the measured one to 30% wider, and more often wider."], "caution": "Some of these results are doubtful; see the notes after them.", "values": {"host_band_gap_eV": 4.05, "stable_charges": [3, -1], "further_charges_may_be_stable": true, "transition_levels": [{"charges": "+3/-1", "above_valence_band_eV": 1.89, "below_conduction_band_eV": 2.16}], "formation_energy_with_fermi_level_at_valence_band_top_eV": {"+3": -2.34, "+2": -0.41, "+1": 1.83, "0": 3.45, "-1": 5.2}, "formation_energy_with_fermi_level_in_mid_gap_eV": 3.18, "growth_for_these_energies": {"favours_the_defect": "most", "chemical_potentials_from_elements_at_0_K_eV": {"N": -1.03, "O": -2.6}, "in_equilibrium_with": ["N₂ gas at 1000 K and 1 bar", "solid Ta₂O₅ (structure by analogy)", "solid TaVO₄ from the Materials Project"]}, "capture_of_a_carrier": {"charge_before": 0, "captures": "electron", "zero_phonon_line_eV": 2.3, "relaxation_energy_eV": 1.13, "mean_phonon_energy_meV": 73, "huang_rhys_factor": 15.4, "classical_barrier_to_nonradiative_capture_eV": 0.3, "emission_peak_if_radiative_eV": 1.16, "emission_width_at_300_K_eV": 0.72}}, "structure": {"cell": {"a": 15.734, "c": 3.828}, "sites": [["Ta", "2a", 0, 0, 0], ["Ta", "8g", 0.1033, 0.2201, 0.9984], ["Ta", "8g", 0.1184, 0.6764, 0.997], ["V", "2c", 0, 0.5, 0.25], ["O", "2b", 0, 0, 0.5], ["O", "8g", 0.0114, 0.7211, 0.9954], ["O", "8g", 0.052, 0.1157, 0], ["O", "8g", 0.0563, 0.4275, 0.4885], ["O", "8g", 0.1128, 0.2524, 0.4975], ["O", "8g", 0.1475, 0.6585, 0.5024], ["O", "8g", 0.1767, 0.7833, 0.0066]], "relaxed_in": "r²SCAN", "starting_structure": "a calculated one from the Materials Project"}, "ground_state": {"method": "r²SCAN", "program": "our DFT code", "energy_above_hull_meV_per_atom": 0, "magnetic_order": "none"}, "notes_on_the_results": {"notes": ["Charges from +3 to −1 were calculated, in a supercell of 105 atoms whose images lie 11.5 Å apart. There, at one mean-value k-point, away from Γ, VASP relaxed 16 defect structures with PBEsol, and then, with r²SCAN, the best at each charge that the defect held. A relaxation stops, often at its first step in the second functional, once it is predicted to gain under 4 meV more in the first or 8 meV in the second, and that gain is counted. One that runs out of steps may have up to 50 meV left. The size correction (after Kumagai and Oba) uses a static permittivity of 35 to 55 by axis. Of three sites it is on the one that is lowest at a charge of −1, by 0.21 and 0.35 eV in PBEsol. Its other charges were started only there, and on another site its levels may differ. Of the seven sites that O has, only three were calculated.", "Aligned by the mean electrostatic potential, HSE06's valence-band top lies 0.70 eV below r²SCAN's, and its conduction-band bottom 0.35 eV above r²SCAN's, whose gap is 3.00 eV with the supercell's settings. These values leave out spin–orbit coupling, which hardly changes the ground state's gap. Unless it is said below, a deep level stays put while those edges move, so its depth changes by that edge's shift.", "The level (+3/−1) takes more than one electron at once (negative U), and there the charge +2 lies 0.04 eV higher, +1 lies 0.40 eV higher and 0 lies 0.13 eV higher.", "At a charge of −1, it has 1 V at 1.69 Å and 1 Ta at 1.96 Å, where O had 1 V at 1.71 Å and 1 Ta at 2.02 Å. At a charge of +3, it has 2 O at 1.42 Å, where O had 1 V at 1.71 Å and 1 Ta at 2.02 Å (of which 1 Ta is now 2.36 Å away and 1 V is now 2.00 Å away), and lies 1.3 Å off the site.", "At a charge of +1 it or the atoms near it can rearrange, but the best such structure that was found misses being stable by 0.40 eV where it comes nearest: it has 1 O at 1.45 Å, 1 V at 1.83 Å and 1 Ta at 2.03 Å, where O had 1 V at 1.71 Å and 1 Ta at 2.02 Å, and lies 1.0 Å off the site.", "At a charge of 0 the defect can capture an electron from the conduction-band bottom, which frees 2.30 eV. The atoms then move, by 3.2 amu^½ Å in mass-weighted distance, and give 1.13 eV to phonons, so the emission peaks at 1.16 eV. Of that relaxation, 0.33 eV is the correction for the cell's size, mostly for the ions' polarisation beyond it. The motion and its forces are only those within the cell. By the forces that set off that motion, the phonons' mean energy is 73 meV, and so the Huang–Rhys factor is 15. That makes the band 0.68 eV wide at half its height in the cold, and 0.72 eV at 300 K. The two states' parabolas cross 0.30 eV up, which is the classical barrier to capture without light. Any error in HSE06's gap passes into these energies. This capture is at the level (0/−1), 1.75 eV above the valence-band top and 2.30 eV below the conduction-band bottom. That isn't among the levels above, since the state at a charge of 0 misses being stable by 0.13 eV where it comes nearest. In that state, with one unpaired electron and 62% of the atoms' spin on one N, it has 1 V at 1.77 Å and 1 Ta at 2.09 Å, where O had 1 V at 1.71 Å and 1 Ta at 2.02 Å. Stiff modes rule the phonons' mean energy, so the Huang–Rhys factor is a lower bound. The electron is taken from its band's edge, though by this method it first traps itself in this crystal, by 0.65 eV, which would lower the zero-phonon line by as much. In our tests in GaN, this method's emission peaks were 0.15 to 0.9 eV too low.", "N₂ and O₂ are taken as no richer than at 1000 K and 1 bar, and all else is at 0 K. With the Fermi level less than 0.78 eV above the valence-band top its energy is below zero, so it would form until it had pushed the Fermi level back.", "No charge more positive than +3 was calculated, though it may reach one, so a level may be missing, and the formation energy too high. Only the nearest neighbours are listed, so longer bonds may be left out. In such a compound of Ta and V, HSE06's gap may be too wide as well as too narrow, and the levels' depths err with it. The edges' error also passes into the formation energies of charged states, and of those with a shallow or localised carrier."]}, "run_times": {"this_property": ["Our DFT code, r²SCAN single point (35 atoms, 24 k-points): 26 s on 4 vCPUs (AMD EPYC).", "Our DFT code, HSE06 single point with band energies (35 atoms, 24 k-points, bands at 3 k-points): 5.2 min on 16 vCPUs (AMD EPYC).", "Our DFT code, r²SCAN single point with band energies (35 atoms, 40 k-points, bands at 4 k-points): 15 s on 16 vCPUs (AMD EPYC).", "Our DFT code, r²SCAN DFPT Γ-point phonons, permittivity and Born charges with their ground state (35 atoms, 24 k-points, further k-points of its own for the field's response): 2.6 min on 16 vCPUs (AMD EPYC).", "Our DFT code, r²SCAN DFPT Γ-point phonons with their ground state (35 atoms, 80 k-points): 4.8 min on 16 vCPUs (AMD EPYC).", "pydefect, finite-size charge corrections, 24 runs: 2 to 4 s each on 4 vCPUs, summing to 58 s.", "Its runs, timed or not, include those on the perfect crystal, and any on an element, but not those behind its hull of competing phases."]}}